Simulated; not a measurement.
{"formula": "BaSrZr2O6", "space_group": "Cmmm", "property": "band gap under pressure", "method": {"name": "r²SCAN, from cells of slightly less and more volume with the shape and atoms relaxed, at 0 K", "program": "dft", "known_error": "In our tests of r²SCAN on nine mostly stiff crystals without moments, the gap's dE/d ln V was on average 1.0 eV from the measured one and its dE/dP 7 meV per GPa, though a soft crystal's error per GPa can be many times that."}, "notes": ["The remaining notes are on the crystal's structure and ground state.", "The gap in r²SCAN is typically 20 to 30% too narrow, by our tests."], "caution": "Some of these results are doubtful; see the notes after them.", "structure": {"cell": {"a": 8.279, "b": 8.332, "c": 4.196}, "sites": [["Ba", "2a", 0, 0, 0], ["Sr", "2b", 0.5, 0, 0], ["Zr", "4f", 0.25, 0.25, 0.5], ["O", "4e", 0.25, 0.25, 0], ["O", "4h", 0.2881, 0, 0.5], ["O", "4j", 0, 0.218, 0.5]], "relaxed_in": "r²SCAN", "starting_structure": "a calculated one from the Materials Project"}, "values": {"gap_slope_with_pressure_meV_per_GPa": 10.4, "gap_slope_with_log_volume_eV": -1.62, "least_direct_gap_slope_with_log_volume_eV": -0.28, "hydrostatic_bulk_modulus_GPa": 156}, "ground_state": {"method": "r²SCAN", "program": "dft", "energy_above_hull_meV_per_atom": 22, "band_gap_eV": 3.74, "magnetic_order": "none"}, "notes_on_the_results": {"notes": ["With 2% less and more volume (steps of 0.02 in ln V), and the shape and atoms relaxed, the pressure changes by +3.24 and −3.00 GPa, which is a bulk modulus of 156 GPa. Each 1% of volume changes a by 0.37%, b by 0.37% and c by 0.25%.", "The r²SCAN gap changes by +31 meV when squeezed and by −34 meV when stretched, so dE/d ln V is −1.62 eV and dE/dP is 10.4 meV per GPa.", "The least direct gap changes by +4 meV when squeezed and by −7 meV when stretched, so its dE/d ln V is −0.28 eV and its dE/dP is 1.8 meV per GPa.", "A slope of under 1 eV in the volume is within the method's error, so even its sign is unsure."]}, "run_times": {"this_property": ["r²SCAN relaxation in a fixed cell, 6 runs (10 atoms, 250 k-points): from 5 s (1 step) to 16 s (4 steps) on 16 vCPUs, summing to 58 s.", "r²SCAN single point with band energies, 3 runs (10 atoms, 64 k-points, bands at 34 k-points): 13 to 14 s each on 4 vCPUs (Intel Xeon), summing to 41 s.", "Together these used 18 vCPU-minutes."]}}